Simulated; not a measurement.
{"formula": "BaSi7P10", "space_group": "P1", "property": "point defect", "of": {"defect": "Gd on Ba's site"}, "method": {"name": "r²SCAN supercell at one k-point, searched from several starting structures in PBEsol, corrected for its size, and set against HSE06's band edges, with the 4f electrons of Gd held in the core, as many as Gd³⁺ has, but put in the valence for a final correction to the energy", "program": "VASP 6.6.1, with our DFT code for the band edges and the permittivity, and pydefect 0.10.1 for the correction", "known_error": "This sort of defect wasn't checked systematically, but donors' levels deeper than 0.1 eV were 0.4 eV from measured ones on average, and anion vacancies' 0.6 eV; any level at which the 4f shell of Gd gains or loses an electron is missing, and so is any charge that needs one; formation energies were 0.5 eV off for Schottky and Frenkel pairs, nearly all in halides, and a like calculation of neutral oxygen vacancies was 0.8 eV off. The correction for Gd's 4f electrons hasn't been checked against measurement."}, "notes": ["Charges from +1 to −1 were calculated, in a supercell of 54 atoms whose images lie 9.6 Å apart. There, at one mean-value k-point, away from Γ, VASP relaxed eleven defect structures with PBEsol, and then, with r²SCAN, the best at each charge that the defect held. A relaxation stops, often at its first step in the second functional, once it is predicted to gain under 4 meV more in the first or 8 meV in the second, and that gain is counted. One that runs out of steps may have up to 50 meV left. The size correction (after Kumagai and Oba) uses a static permittivity of 13.2 to 14.4 by axis."], "caution": "Some of these results are doubtful; see the notes after them.", "values": {"host_band_gap_eV": 1.38, "stable_charges": [1, 0], "further_charges_may_be_stable": true, "transition_levels": [{"charges": "+1/0", "above_valence_band_eV": 1.25, "below_conduction_band_eV": 0.13, "kind": "probably a shallow donor"}], "formation_energy_with_fermi_level_at_valence_band_top_eV": {"+1": 0.28, "0": 1.52}, "formation_energy_with_fermi_level_in_mid_gap_eV": 0.97, "growth_for_these_energies": {"favours_the_defect": "most", "chemical_potentials_from_elements_at_0_K_eV": {"Gd": -3.47, "Ba": -3.79}, "in_equilibrium_with": ["solid SiP from the Materials Project", "solid SiP₂ from the Materials Project", "solid GdP from the Materials Project"]}, "unpaired_electrons_outside_4f_shells": {"+1": 0, "0": 1}}, "structure": {"cell": {"a": 6.218, "b": 8.157, "c": 8.203, "alpha": 106.8, "beta": 98.75, "gamma": 105.32}, "sites": [["Ba", "1a", -0.002, 0.0011, 0.0004], ["Si", "1a", 0.0407, 0.825, 0.4482], ["Si", "1a", 0.2354, 0.586, 0.0878], ["Si", "1a", 0.4145, 0.2986, 0.7394], ["Si", "1a", 0.4861, 0.6427, 0.5236], ["Si", "1a", 0.5692, 0.0114, 0.3634], ["Si", "1a", 0.6651, 0.3833, 0.1722], ["Si", "1a", 0.9463, 0.4645, 0.6196], ["P", "1a", 0.1008, 0.3566, 0.8182], ["P", "1a", 0.2087, 0.7265, 0.6459], ["P", "1a", 0.2784, 0.092, 0.4575], ["P", "1a", 0.3527, 0.4327, 0.2535], ["P", "1a", 0.4493, 0.8453, 0.0837], ["P", "1a", 0.5436, 0.1678, 0.9136], ["P", "1a", 0.6659, 0.554, 0.7262], ["P", "1a", 0.7554, 0.9069, 0.5576], ["P", "1a", 0.8352, 0.255, 0.3486], ["P", "1a", 0.9178, 0.6393, 0.1659]], "relaxed_in": "r²SCAN", "starting_structure": "a calculated one from the Open Quantum Materials Database"}, "ground_state": {"method": "r²SCAN", "program": "our DFT code", "energy_above_hull_meV_per_atom": 0, "magnetic_order": "none"}, "notes_on_the_results": {"notes": ["Aligned by the mean electrostatic potential, HSE06's valence-band top lies 0.29 eV below r²SCAN's, and its conduction-band bottom 0.09 eV above r²SCAN's, whose gap is 1.00 eV with the supercell's settings. Unless it is said below, a deep level stays put while those edges move, so its depth changes by that edge's shift.", "At a charge of 0 the electron has a wide orbital made of the band's own states, so that electron's energy is counted from the conduction-band bottom, and moves with it from r²SCAN to HSE06.", "At a charge of +1, it has 7 P at 2.89 to 3.71 Å, where Ba had 12 P at 3.43 to 3.76 Å (of which 5 P are now 3.79 to 4.20 Å away), and lies 0.8 Å off the site. At a charge of 0, with one unpaired electron and 40% of the atoms' spin on one Gd, it has 7 P at 2.85 to 3.66 Å, where Ba had 12 P at 3.43 to 3.76 Å (of which 5 P are now 3.87 to 4.22 Å away), and lies 0.8 Å off the site.", "The 4f electrons of Gd are held in the core, so any band edge, level or trapping that they would bring is left out. But the competing phases have those electrons in the valence. So VASP repeated the finished supercell that way at charges of +1 and 0, with the atoms held and seven more unpaired electrons, and likewise the ferromagnetic metal. That moved the formation energy by +0.09 eV at +1 and +0.05 eV at 0, which the energies and levels here include. The change wasn't calculated at a charge of −1, where Gd's share of the defect's electrons, or of their spin, may differ. An energy or a crossing that is quoted there borrows another charge's change. That matters most where Gd has an unpaired electron, which may gain a few tenths of an eV by aligning with the 4f spin. Each charge's spin and structure were chosen with the 4f electrons still in the core. At a charge of −1 the extra electrons spread widely from each of the search's usual starting structures that settled in PBEsol, whose conduction band lies too low. So four distorted starting structures were relaxed again at a k-point where that band lies 0.40 eV higher. None gave a settled structure with those electrons localised in the gap. A DX centre isn't ruled out.", "With the Fermi level at the valence-band top, the formation energy is roughly 3.09 eV at a charge of −1. By these runs that charge is never stable, and in a larger cell the defect may not keep it.", "The level (+1/0) is probably shallow, since nearly all of its depth is the correction for the cell's size. Only the nearest neighbours are listed, so longer bonds may be left out.", "The remaining notes are on the crystal's structure and ground state.", "At its size, the gap in r²SCAN is typically 20 to 40% too narrow, by our tests, and can be under half the real one."]}, "run_times": {"this_property": ["Our DFT code, r²SCAN single point (18 atoms, 36 k-points): 16 s on 4 vCPUs (AMD EPYC).", "Our DFT code, HSE06 single point with band energies (18 atoms, 45 k-points, bands at 5 k-points): 11 min on 32 vCPUs (AMD EPYC).", "Our DFT code, r²SCAN single point with band energies (18 atoms, 60 k-points, bands at 4 k-points): 9 s on 16 vCPUs (AMD EPYC).", "Our DFT code, r²SCAN DFPT Γ-point phonons, permittivity and Born charges with their ground state (18 atoms, 80 k-points, further k-points of its own for the field's response): 3.5 min on 16 vCPUs (AMD EPYC).", "pydefect, finite-size charge corrections, 13 runs: 2 to 3 s each on 4 vCPUs, summing to 34 s.", "Its runs, timed or not, include those on the perfect crystal, and any on an element, but not those behind its hull of competing phases."]}}